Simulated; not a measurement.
{"formula": "Y2Pd3AgGe4", "space_group": "P-4m2", "property": "plasma frequency and Fermi velocity", "method": {"name": "r²SCAN", "program": "The DFT code and BoltzTraP2 26.3.1", "known_error": "In our tests on 28 metals, its plasma frequencies missed the measured ones by 13% in the median and were mostly too high, most of all in the magnets Fe and FeSn, at 1.7 and 2.6 times the measured."}, "notes": ["BoltzTraP2 interpolated the bands from 702 irreducible k-points. The sums over the Fermi surface are at 300 K, without spin–orbit coupling. The plasma frequency is Drude's, unscreened. All electrons are taken to have one mean free path λ, which isn't calculated. Correlations that make electrons heavier are left out."], "values": {"plasma_frequency_eV": 5.22, "rms_fermi_velocity_1e5_m_per_s": 7.18, "resistivity_times_mean_free_path_1e-16_ohm_m2": 13.4, "lowest_plasma_frequency_eV": 4.76, "highest_plasma_frequency_eV": 5.43, "resistivity_times_mean_free_path_along_best_axis_1e-16_ohm_m2": 12.3, "resistivity_times_mean_free_path_along_worst_axis_1e-16_ohm_m2": 16.4}, "structure": {"cell": {"a": 4.218, "c": 10.484}, "sites": [["Y", "2g", 0, 0.5, 0.2494], ["Pd", "1a", 0, 0, 0], ["Pd", "2g", 0, 0.5, 0.6285], ["Ag", "1b", 0.5, 0.5, 0], ["Ge", "1c", 0.5, 0.5, 0.5], ["Ge", "1d", 0, 0, 0.5], ["Ge", "2g", 0, 0.5, 0.8583]], "relaxed_in": "r²SCAN", "starting_structure": "a calculated one from the Alexandria database"}, "ground_state": {"method": "r²SCAN", "program": "dft", "energy_above_hull_meV_per_atom": 54, "magnetic_order": "none"}, "notes_on_the_results": {"notes": ["The plasma frequency is 5.43 eV in the ab plane and 4.76 along c, with a root mean square of 5.22. On their own k-mesh, these sums have 0.38 states per eV and atom at the Fermi level.", "The resistivity times λ is 12.3 × 10⁻¹⁶ Ω m² in the ab plane and 16.4 along c, with a harmonic mean of 13.4."]}, "run_times": {"this_property": ["r²SCAN single point with band energies (10 atoms, 256 k-points, bands at 50 k-points): 21 s on 4 vCPUs (AMD EPYC).", "r²SCAN single point with band energies, 6 runs (10 atoms, 256 k-points): from 12 s (bands at 126 k-points) to 36 s (bands at 702 k-points) on 16 vCPUs (AMD EPYC), summing to 2.7 min.", "BoltzTraP2, band interpolation and Boltzmann transport, 4 runs (10 atoms, 6 bands): from 6 s (276 irreducible k-points) to 8 s (702 irreducible k-points) on 4 vCPUs (Intel Xeon), summing to 28 s.", "Together these used 47 vCPU-minutes."]}}